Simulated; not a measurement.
{"formula": "LaRhO3", "space_group": "Pnma", "property": "relaxed structure and ground state", "method": {"name": "vdW-DF3-opt2", "program": "VASP 6.6.1", "in_general": "The crystal is relaxed with density functional theory in VASP, a plane-wave PAW code, using vdW-DF3-opt2, a nonlocal van der Waals functional, with spin. DFT starts from a learned potential's guess (PET-MAD or PET-OMat) where that lies near the starting structure, and from the starting structure too where the guess goes far. A few collinear magnetic orders are tried wherever a moment survives, and the relaxation keeps the starting symmetry unless such an order lowers it. All this is at 0 K, for perfectly ordered crystals, without zero-point energy, spin–orbit coupling or a Hubbard U. VASP gives the energies, forces and stresses, and our own optimiser moves the atoms and the cell, with the stress corrected for the finite cutoff."}, "values": {"volume_Å3_per_atom": 12.5, "density_g_per_cm3": 7.7, "formation_energy_eV_per_atom": -2.345, "band_gap_eV": 0.58, "least_direct_gap_eV": 0.58, "magnetic_order": "none"}, "structure": {"cell": {"a": 5.802, "b": 7.879, "c": 5.467}, "sites": [["La", "4c", 0.068, 0.25, 0.481], ["Rh", "4a", 0, 0, 0], ["O", "4c", 0.4742, 0.25, 0.6005], ["O", "8d", 0.1988, 0.5502, 0.6906]], "relaxed_in": "vdW-DF3-opt2", "starting_structure": "a measured one from the Crystallography Open Database", "before_relaxation": {"space_group": "Pnma", "cell": {"a": 5.7, "b": 7.897, "c": 5.524}, "sites": [["La", "4c", 0.057, 0.25, 0.486], ["Rh", "4a", 0, 0, 0], ["O", "4c", 0.4796, 0.25, 0.5918], ["O", "8d", 0.2022, 0.5475, 0.697]]}}, "measured": ["Measured at 294 K: a = 5.700 Å, b = 7.897 Å and c = 5.524 Å (Macquart et al., Crystal Growth & Design, 2006; COD 4511446). The relaxed volume is 0.5% larger. In the measured cell, the relaxed fractional coordinates put every atom within 0.07 Å of its measured place."], "notes_on_the_results": {"notes": ["Relaxed LaRhO₃: space group Pnma, 20 atoms in the primitive cell, 12.50 Å³ per atom, 7.70 g/cm³", "Neighbours: La has 8 O at 2.35 to 2.74 Å [1 more O at 3.23 Å]. Rh has 6 O (2 at 2.05, 2 at 2.07 and 2 at 2.09 Å) [RhO₆ octahedron]. O1 has 2 Rh at 2.05 Å (148° apart) and 2 La at 2.35 and 2.45 Å. O2 has 2 Rh at 2.07 and 2.09 Å (147° apart) and 3 La (1 at 2.40, 1 at 2.61 and 1 at 2.74 Å). The shortest La–Rh distance is 3.19 Å, La–La 3.85 Å and Rh–Rh 3.94 Å.", "Formation energy: −2.345 eV per atom, from double hcp La (space group P6_3/mmc), fcc Rh (space group Fm-3m) and O₂ molecules.", "Magnetism: no moments survive from a start with parallel spins.", "Band gap (vdW-DF3-opt2): 0.58 eV, direct, at Γ. The conduction bands are as low at a point near k = (0, 0.3, 0), to within 0.01 eV. Here k is in the reciprocal axes of the conventional cell."]}, "run_times": {"this_calculation": ["VASP, vdW-DF3-opt2 single point, 3 runs (20 atoms): from 83 s (24 k-points, spin-polarised, light settings) to 2.9 min (128 k-points) on 32 vCPUs, summing to 6.8 min.", "The learned potential PET-OMat, finite-difference Hessian to precondition DFT's relaxation (20 atoms): 14 s on 4 vCPUs (AMD EPYC).", "VASP, vdW-DF3-opt2 relaxation (20 atoms, 36 k-points, 4 steps): 4.2 min on 32 vCPUs (Intel Xeon).", "VASP, vdW-DF3-opt2 single point with band energies (20 atoms, 90 k-points, bands at 128 k-points): 8.1 min on 32 vCPUs (AMD EPYC).", "Together these used 10 vCPU-hours."]}}